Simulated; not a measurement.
{"title": "FNO breaking the Si–N back bond (to *NH) of (*N)₂(*NH)SiF, on amorphous Si₃N₄ with 4.3 F and 4.3 NH per nm², at site 2", "sort": "cleavage of a back bond", "process": "chemical etching, by neutral molecules or atoms in a vacuum, with no ions, light or solvent", "equation": "(*N)₂(*NH)SiF + FNO(g) → (*N)₂SiF₂ + *NH(NO)", "notation": "A star marks an atom that is bound to the rest of the solid, a dot a dangling bond, and (g) one molecule or atom in the gas.", "surface": "amorphous Si₃N₄ with 4.3 F and 4.3 NH per nm². The values are those of this slab's site 2 alone, and a glass's other sites can differ widely, even with the same formula.", "molecules": ["FNO, nitrosyl fluoride"], "series": [{"series": "A molecule breaks one of a surface atom's bonds (the proton's relay: none; the surface: amorphous Si₃N₄ with 4.3 F and 4.3 NH per nm²; the site: 2; the bond: to *NH (a back bond); the atom's end groups: F; the atom's bonds to the solid: 3)", "what_changes": "the etchant", "here": "FNO"}, {"series": "A molecule breaks one of a surface atom's bonds (the etchant: FNO; the proton's relay: none; the atom's end groups: F; the atom's bonds to the solid: 3; the kind of bond: one to the solid)", "what_changes": "the surface and its site, and where an atom has unlike bonds the one that breaks", "here": "amorphous Si₃N₄ with 4.3 F and 4.3 NH per nm²; site 2; (*N)₂(*NH)SiF; bond to *NH (a back bond)"}, {"series": "A molecule breaks one of a surface atom's bonds (the etchant: FNO; the proton's relay: none; the surface: amorphous Si₃N₄ with 4.3 F and 4.3 NH per nm²; the site: 2; the atom's end groups at first: F; the kind of bond: one to the solid; the earlier steps' gas: HF)", "what_changes": "the number of earlier steps on that atom", "here": "0, (*N)₂(*NH)SiF, bond to *NH (a back bond)"}], "method": {"slab": "The slab was cut from a glass that learned NEP potentials quenched from the melt, and that r²SCAN+rVV10 relaxed to zero stress. Its lower part is held, and the cut bonds there are capped with H. The learned PET-MAD-S 1.6 annealed both the glass and the slab's top, and r²SCAN+rVV10 then chose among several forms. For this record DFT relaxed all but the 39 held atoms of the slab's 95 (Si₃₁N₄₁H₁₈F₅), in a periodic cell of 10.73 by 10.87 Å at 87° (1.16 nm²) that is 22.5 Å high. The cell's sides and the held atoms' places were set beforehand, with our DFT code, another plane-wave PAW code.", "dft": "Plane-wave PAW DFT in VASP 6.6.1, with a cutoff of 500 eV, the Γ point alone, Gaussian smearing of 0.01 eV and a dipole correction. Each gas is one molecule in a box, at the same cutoff. The PAW datasets are VASP's F_GW_new, H_GW, N_GW_new, O_GW_new and Si, whose projectors are applied in real space on slabs. Structures were converged on r²SCAN+rVV10's own forces, to 0.03 eV/Å unless a doubt says otherwise, by our optimiser, in which a learned potential only chooses the next point. Each energy is then a single point from a fresh start, with its total moment held at a whole number. Where a closed shell on a slab had orbitals that polarise easily, or a narrow gap, a start with opposed moments was tried too, and a triplet if that won, if the gap was narrow or, in r²SCAN+rVV10, if one atom had filled and empty levels close together. A molecule with a small gap was tried at other total moments. Other methods began from r²SCAN+rVV10's moments, and on a slab kept an open shell's total. The lowest state is given, and that search can miss a lower one. The values in HSE06-D3(BJ), rev-vdW-DF2 and RPBE are such single points on r²SCAN+rVV10's structures, and not those methods' own minima or saddles. RPBE has no dispersion term, so can put a state that dispersion binds, as it does a large adsorbed molecule, far too high. Short launches in RPBE start each run, seed its spins, and print the charges of r²SCAN+rVV10's orbitals, which they then hold still. Their energies and forces, of which VASP can warn, aren't used. HSE06's exact exchange is on VASP's coarser grid (PRECFOCK = Fast), which by an estimate puts about 1% of such cases off by 0.02 to 0.05 eV, or over 10% of a small value.", "search": "Paths were searched with the potential PET-MAD (PET-MAD-S 1.6, learned from r²SCAN without spin), with D3(BJ) added. From 1 choice of reacting atoms it relaxed 80 poses with the bonds half made, tried to climb from 2 of them to saddles, and drove the bonds from 26 other starts, and found 0 paths. A path, or another reaction altogether, may exist. Beside those counts, a second search from 22 new starts, with another learned potential, offered DFT no further path. Paths that begin after some other reaction were refused. That was so for 22 of the first search's tries, so another reaction may come first. Products with no other broken bond were also sought from every side of the bond. A further try sought open lines along which to lead the etchant to the bond, but none looked promising in PET-MAD, so DFT followed none."}, "known_errors": ["Where 17 saddles from the same search were set against experiments, mostly for small molecules on silicon and metals, r²SCAN+rVV10's energy from the gas was off by 0.38 eV on average (70% of their mean size), and too low in 16. Against seven measured activation energies of eliminations from silanes, halodisilanes and germanes in the gas, r²SCAN+rVV10 with zero-point terms was off by 0.18 eV on average (8%), and missed our mark on the changes between like reactions (0.28 eV off, or about 100% of their mean size). On those molecules ωB97M-V (7%) and CCSD(T) (5%) met our marks. The highest step of one atom's removal didn't predict the measured activation energies of eight whole etches of Si and SiO₂, and missed our mark. Three of those, all by halogens or their atoms, had a stage for which no path to a stable product was found, and the other five were off by 0.8 eV on average (about 80%). These checks, and any counts of repeated searches, are from calculations in our DFT code, another code. The quickest 26 of 28 steps that were searched afresh in both codes had the same sort of outcome, though in one a search found only a part of the path. Their r²SCAN+rVV10 barriers and other energies differed by a mean 0.018 eV (under 2%), and by at most 0.05 eV but for two reaction energies (0.13 and 0.28 eV), whose searches probably found different products. The other 2 weren't compared.", "In a random 44 steps with a whole barrier, a harder search from another seed moved that by a mean 0.04 eV (3%), and lowered no highest saddle by over 0.05 eV, but in two it found only a barrier 0.3 or 0.5 eV (5 or 48%) higher. Of eight with a partial or stray path, it lowered one by 1.05 eV (75% of those barriers' mean). Of 11 with no barrier, it gave a saddle in one. ", "Energies are electronic ones, extrapolated to no smearing, with no zero-point, thermal or entropy terms and no spin–orbit coupling. They hold for this slab and coverage, and the slab's size wasn't varied for this case."], "doubts": ["In this step both of the molecule's halves form new bonds. A step in which one atom is taken and the rest escapes as a radical wasn't searched, and may be easier.", "This is one patch of 1.2 nm² of one glass, whose sites differ from each other and from other patches'. Its top has tetrahedra that share an edge, which may be unusually reactive.", "Some of these results are doubtful; see the notes after them."], "reacting_bonds": {"mechanism_searched": "The reacting Si atom gains F, and the N atom from which it parts gains NO.", "where_the_product's_search_began": "directly", "bonds_to_form": ["Si62–F96", "N68–N97"], "bonds_to_break": ["F96–N97", "Si62–N68"]}, "outcome": "No path for this step was found, so the barrier is unknown. The search ended thus: “The search with the potential found no path.” The product is the lowest that a separate search with the potential found, relaxed by DFT. That was the first search's, and one with just the named bonds changed was then found.", "values": [{"quantity": "barrier", "definition": "No path was found.", "eV": null}, {"quantity": "reaction energy, with further reactions", "definition": "The energy of the surface after the step less that of the reactants apart. It's negative where the step releases energy. It isn't that of the equation as written, since other bonds have changed too (in the surface after the step, N55–N97 formed, and Si46–N55 and N48–Si62 parted).", "eV": null, "withheld_because": ["The surface after the step isn't the equation's product, since Si62–N68 formed, and N68–N97 parted again as it relaxed."]}, {"quantity": "reaction energy to the lowest product found", "definition": "The same equation's energy, to the lowest product of a separate search over sites and conformers, which a learned potential proposed and DFT relaxed. No path to that product was calculated. This case's series take this value. Its route or site: directly. In it Si62 is bonded to F92, F96, N56, N48 and N97; N68 is bonded to H87, N97 and Si46; F96 is bonded to Si62 and Si31; N97 is bonded to O98, N68 and Si62. The first search's own product lies 3.36 eV lower in r²SCAN+rVV10, but is clearly another equation's.", "eV": {"r²SCAN+rVV10": 0.52, "HSE06-D3(BJ)": 0.56, "rev-vdW-DF2": 0.63, "RPBE": 1.79}, "agreement": "The slab's 3 methods with dispersion agree on the sign, and span 0.11 eV, or 21% of r²SCAN+rVV10's value. RPBE, without dispersion, has the same sign as r²SCAN+rVV10."}], "states": {"about": "All of these are r²SCAN+rVV10's, unless a key names another method. An atom's number is its place in the cell, and a bonded neighbour is any atom within about 1.3 times the sum of the covalent radii, which at a saddle can be a mere contact. Stiff vibrations are the harmonic ones above 1300 cm⁻¹, of the atoms around the reacting bonds alone. A slab's gap and edges are those of the whole thin slab at its k-points, surface states and underside included, so they aren't the material's own. Where a molecule has no bound empty level, its LUMO is a state of its box. The dipole is the whole cell's, and is positive where its positive end is on top. Bader's charges are from VASP's smooth valence density, in basins that critic2 found, and in tests lay up to 0.23 e from those of our DFT code (about 6% of Si's, and 10% of H's). ", "in_order": [{"state": "the surface before the step", "is": "a minimum", "lengths_Å": {"Si62–N68": 1.69}, "stiff_vibrations_per_cm": [3590], "bonded_neighbours_Å": {"Si62": "F92 1.59, N68 1.69, N56 1.80, N48 1.84", "N68": "H87 1.01, Si62 1.69, Si46 1.71"}, "bader_charges_e": {"Si62": 3.12, "N68": -1.99}, "gap_eV": {"r²SCAN+rVV10": 4.04, "HSE06-D3(BJ)": 4.96}, "band_edges_from_the_vacuum_eV": {"r²SCAN+rVV10": {"highest_filled": -6.24, "lowest_empty": -2.2}, "HSE06-D3(BJ)": {"highest_filled": -6.93, "lowest_empty": -1.96}}, "dipole_e_Å": -0.63, "angles_deg": {"Si62–N68–Si46": 113}}, {"state": "the arriving gas", "is": "a molecule of NOF", "lengths_Å": {"F96–N97": 1.54}, "stiff_vibrations_per_cm": [1976], "bonded_neighbours_Å": {"F96": "N97 1.54", "N97": "O98 1.13, F96 1.54"}, "bader_charges_e": {"F96": -0.39, "N97": 0.9}, "homo_lumo_gap_eV": {"r²SCAN+rVV10": 4.02, "HSE06-D3(BJ)": 5.59}}, {"state": "the surface after the step", "is": "a minimum", "lengths_Å": {"Si62–F96": 1.59, "N68–N97": 2.85, "F96–N97": 3.51, "Si62–N68": 1.7}, "stiff_vibrations_per_cm": [1597, 3458], "bonded_neighbours_Å": {"Si62": "F96 1.59, F92 1.59, N68 1.70, N56 1.71", "N68": "H87 1.02, Si62 1.70, Si46 1.71", "F96": "Si62 1.59", "N97": "O98 1.20, N55 1.43"}, "bader_charges_e": {"Si62": 3.2, "N68": -2.01, "F96": -0.84, "N97": 0.48, "sum over the atoms from the gas": -0.92}, "gap_eV": {"r²SCAN+rVV10": 2.77, "HSE06-D3(BJ)": 4.1}, "band_edges_from_the_vacuum_eV": {"r²SCAN+rVV10": {"highest_filled": -6.77, "lowest_empty": -4.0}, "HSE06-D3(BJ)": {"highest_filled": -7.49, "lowest_empty": -3.39}}, "dipole_e_Å": -0.91, "other_bonds_since_the_reactants": "Si46–N48 and N55–N97 formed, and Si46–N55 and N48–Si62 parted"}]}, "structures": {"about": "Positions in Å of the reacting groups and the atoms that hold them, with the vacuum along +z. The minima and saddles are r²SCAN+rVV10's. The slab is periodic in its plane, so two bonded atoms may be printed a cell apart.", "the surface before the step": "Si46 7.83 -0.53 11.52; N48 7.79 2.45 11.42; N55 8.36 -2.00 12.37; N56 4.75 1.27 12.22; Si62 6.47 1.75 12.49; N68 7.38 0.38 12.89; H87 7.42 -0.08 13.78; F92 6.31 2.78 13.69", "the surface after the step": "Si46 7.73 0.41 11.25; N48 8.14 2.13 11.14; N55 8.39 -2.49 13.25; N56 4.56 1.12 12.36; Si62 5.87 1.10 13.44; N68 7.25 0.26 12.89; H87 8.00 0.26 13.58; F92 6.17 2.60 13.86; F96 5.42 0.39 14.79; N97 8.02 -1.95 14.52; O98 8.75 -1.09 14.93"}, "notes_on_the_results": {"doubts": ["By the surface after the step, N55–N97 formed, and Si46–N55 and N48–Si62 parted too. The equation doesn't show that, and the energies include it."]}, "run_times": ["search for the lowest product with the learned potential PET-MAD and D3(BJ), 2 runs (98 atoms): 474 to 541 s each on 16 vCPUs (AMD EPYC).", "search for the step's paths with the learned potential PET-MAD and D3(BJ), 2 runs (98 atoms): 3,547 to 6,396 s each on 16 vCPUs (AMD EPYC).", "starts for a second search with the learned potential PET-MAD and D3(BJ), 2 runs (98 atoms): 209 to 569 s each on 8 vCPUs (AMD EPYC, Intel Xeon).", "searches for saddles and their ends with a learned potential, and not DFT, 2 runs (98 atoms): 33 to 102 s each on one shared H100.", "r²SCAN+rVV10 relaxation in VASP, with the learned potential PET-MAD choosing the steps (95 atoms): 328 s on 16 vCPUs (AMD EPYC).", "r²SCAN+rVV10 single point in VASP, after a rough start in RPBE, 13 runs (95 to 98 atoms): 159 to 4,275 s each on 32 vCPUs (AMD EPYC, Intel Xeon).", "r²SCAN+rVV10 relaxation of a molecule in VASP, with the learned potential PET-MAD choosing the steps (3 atoms): 715 s on 8 vCPUs (AMD EPYC).", "r²SCAN+rVV10 single point of a molecule in VASP, after a rough start in RPBE (3 atoms): 135 s on 8 vCPUs (AMD EPYC).", "r²SCAN+rVV10 relaxation in VASP, with the learned potential PET-MAD choosing the steps, 10 runs (95 to 98 atoms): 179 to 22,388 s each on 32 vCPUs (AMD EPYC, Intel Xeon).", "rev-vdW-DF2 single point of a molecule in VASP, after a rough start in RPBE (3 atoms): 81 s on 8 vCPUs (AMD EPYC).", "RPBE single point of a molecule in VASP, after a rough start in RPBE (3 atoms): 50 s on 8 vCPUs (AMD EPYC).", "HSE06-D3(BJ) single point of a molecule in VASP, after a rough start in RPBE (3 atoms): 27 s on 8 vCPUs (AMD EPYC).", "rev-vdW-DF2 single point in VASP, after a rough start in RPBE, 7 runs (95 to 98 atoms): 136 to 864 s each on 16 vCPUs (AMD EPYC, Intel Xeon).", "RPBE single point in VASP, after a rough start in RPBE, 7 runs (95 to 98 atoms): 134 to 1,283 s each on 16 vCPUs (AMD EPYC, Intel Xeon).", "HSE06-D3(BJ) single point in VASP, after a rough start in RPBE, 7 runs (95 to 98 atoms): 213 to 2,244 s each on 32 vCPUs (AMD EPYC, Intel Xeon).", "r²SCAN+rVV10 force constants by finite differences in VASP, 6 runs (95 to 98 atoms): 1,358 to 5,370 s each on 32 vCPUs (AMD EPYC, Intel Xeon).", "r²SCAN+rVV10 force constants by finite differences in VASP (3 atoms): 434 s on 8 vCPUs (AMD EPYC).", "r²SCAN+rVV10 search for saddles and their ends in VASP, with the learned potential PET-MAD choosing the steps (98 atoms): 24,376 s on 32 vCPUs (AMD EPYC).", "search for open lines to the bond with the learned potential PET-MAD and D3(BJ) (98 atoms): 682 s on 16 vCPUs (Intel Xeon).", "search for an intact product with the learned potential PET-MAD and D3(BJ) (98 atoms): 466 s on 16 vCPUs (Intel Xeon)."]}